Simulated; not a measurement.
{"formula": "Rb3Ag2F6", "space_group": "I4/mmm", "property": "relaxed structure and formation energy", "method": {"name": "r²SCAN", "program": "dft", "known_error": "On oxides and halides in our tests, it missed measured formation enthalpies by 0.07 eV per atom and volumes by 1% on average. Its competing phases and elements may have used any of our builds. Put on one zero, their energies agreed within 0.13 meV per atom in nine of ten, but about one magnetic run in fifty ended in another state."}, "notes": ["A learned potential took the relaxation's first steps, and DFT finished it. No distortion of lower symmetry was looked for, except any that an order of spins or orbitals brings, so the crystal may be unstable against one.", "The hull is built from a list of measured and predicted phases of these elements, in the same method. Most of those were relaxed by a learned potential and then loosely by DFT, which in a few left the potential's cell as it was.", "In our tests the cohesive energies of 22 transition metals missed by 0.4 eV per atom on average, and a compound carries its elements' errors in proportion.", "The states at the Fermi level are averaged over about 0.1 eV.", "A label such as Rb1 counts that element's sites, in the structure's order.", "The formation energy is relative to bcc Rb, fcc Ag and F₂ molecules.", "Our list of phases has no other structure of this formula, so none was compared."], "caution": "Some of these results are doubtful; see the notes after them.", "structure": {"cell": {"a": 4.345, "c": 22.293}, "sites": [["Rb", "2a", 0, 0, 0], ["Rb", "4e", 0, 0, 0.1838], ["Ag", "4e", 0, 0, 0.4091], ["F", "4e", 0, 0, 0.3046], ["F", "8g", 0, 0.5, 0.0821]], "relaxed_in": "r²SCAN", "before_relaxation": {"source": "a calculated one from the Alexandria database", "space_group": "I4/mmm", "cell": {"a": 4.407, "c": 23.128}, "sites": [["Rb", "2a", 0, 0, 0], ["Rb", "4e", 0, 0, 0.1858], ["Ag", "4e", 0, 0, 0.4065], ["F", "4e", 0, 0, 0.3034], ["F", "8g", 0, 0.5, 0.0818]]}}, "values": {"formation_energy_eV_per_atom": -2.186, "energy_above_hull_meV_per_atom": 13, "cohesive_energy_eV_per_atom": 3.39, "band_gap_eV": 0.0, "states_at_fermi_level_per_eV_per_atom": 0.15, "unenhanced_sommerfeld_coefficient_mJ_per_K2_per_mol_of_atoms": 0.36, "density_g_per_cm3": 4.63, "volume_Å3_per_atom": 19.13, "magnetic_order": "none", "dimensions_of_bonding": 3, "is_polar": false, "nearest_neighbours_Å": {"Ag–F": 2.18, "Rb–F": 2.69}, "neighbours": {"Rb1": "8 F at 2.84 Å [RbF₈ cube]", "Rb2": "9 F (1 at 2.69, 4 at 3.08 and 4 at 3.14 Å)", "Ag": "5 F (4 at 2.18 and 1 at 2.33 Å) [AgF₅ square pyramid]", "F1": "1 Ag at 2.33 Å and 5 Rb (1 at 2.69 and 4 at 3.08 Å)", "F2": "2 Ag at 2.18 Å (170° apart) and 4 Rb (2 at 2.84 and 2 at 3.14 Å)"}, "shortest_distances_of_other_pairs_Å": {"Rb–Ag": 3.68}, "lowest_mixture_of_other_formulas": [{"formula": "RbAgF3", "space_group": "I4/mcm", "share_of_atoms": 0.606, "formation_energy_eV_per_atom": -2.067, "structure_is_from": "the Materials Project"}, {"formula": "RbF", "space_group": "Fm-3m", "share_of_atoms": 0.303, "formation_energy_eV_per_atom": -2.87, "structure_is_from": "the Materials Project"}, {"formula": "Ag2F", "space_group": "P-3m1", "share_of_atoms": 0.091, "formation_energy_eV_per_atom": -0.847, "structure_is_from": "the Materials Project"}], "energy_above_that_mixture_meV_per_atom": 13}, "notes_on_the_results": {"notes": ["Through its 5 F, Ag shares corners with 4 Ag (Ag–F–Ag 170°). That count leaves out Rb.", "The relaxed crystal is itself among the listed phases, one from Alexandria.", "No lower state came from starting with parallel or opposed spins.", "By the formula's charges, there are holes on its Ag or its anions, which r²SCAN may spread too far. So the real crystal may have moments or a gap, as most other salts with such holes do in our calculations."]}, "run_times": {"relaxation_and_ground_state": ["The learned potential PET-MAD, first guess at the structure, which DFT may not use (11 atoms): 9 s on 4 vCPUs (Intel Xeon).", "r²SCAN single point, 17 runs: from 4 s (11 atoms, 200 k-points, light settings) to 30 s (22 atoms, 64 k-points, spin-polarised, light settings) on 4 vCPUs, summing to 5.2 min.", "r²SCAN relaxation (11 atoms, 243 k-points, 4 steps): 9 s on 4 vCPUs (Intel Xeon 6975P-C).", "r²SCAN single point with band energies (11 atoms, 243 k-points, bands at 127 k-points): 16 s on 4 vCPUs (Intel Xeon 6975P-C).", "Together these used 23 vCPU-minutes."]}}